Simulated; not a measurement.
{"formula": "PtAs2", "space_group": "Pa-3", "property": "relaxed structure and ground state", "method": {"name": "vdW-DF3-opt2", "program": "VASP 6.6.1", "in_general": "The crystal is relaxed with density functional theory in VASP, a plane-wave PAW code, using vdW-DF3-opt2, a nonlocal van der Waals functional, with spin. DFT starts from a learned potential's guess (PET-MAD or PET-OMat) where that lies near the starting structure, and from the starting structure too where the guess goes far. A few collinear magnetic orders are tried wherever a moment survives, and the relaxation keeps the starting symmetry unless such an order lowers it. All this is at 0 K, for perfectly ordered crystals, without zero-point energy, spin–orbit coupling or a Hubbard U. VASP gives the energies, forces and stresses, and our own optimiser moves the atoms and the cell, with the stress corrected for the finite cutoff."}, "structure": {"cell": {"a": 6.029}, "sites": [["Pt", "4a", 0, 0, 0], ["As", "8c", 0.3835, 0.3835, 0.3835]], "relaxed_in": "vdW-DF3-opt2", "starting_structure": "a measured one from the Crystallography Open Database", "before_relaxation": {"space_group": "Pa-3", "cell": {"a": 5.967}, "sites": [["Pt", "4a", 0, 0, 0], ["As", "8c", 0.383, 0.383, 0.383]]}}, "values": {"volume_Å3_per_atom": 18.26, "density_g_per_cm3": 10.46, "formation_energy_eV_per_atom": -0.503, "band_gap_eV": 0.08, "least_direct_gap_eV": 0.82, "magnetic_order": "none"}, "measured": ["Measured at an unlisted temperature: a = 5.967 Å (Stassen and Heyding, Canadian Journal of Chemistry, 1968; COD 9012408). The relaxed volume is 3.1% larger. In the measured cell, the relaxed fractional coordinates put every atom within 0.01 Å of its measured place."], "notes_on_the_results": {"notes": ["Relaxed PtAs₂: space group Pa-3, 12 atoms in the primitive cell, 18.26 Å³ per atom, 10.46 g/cm³", "Neighbours: Pt has 6 As at 2.52 Å [PtAs₆ octahedron, angles 86 to 94°]. As has 1 As at 2.43 Å and 3 Pt at 2.52 Å.", "Formation energy: −0.503 eV per atom, from fcc Pt (space group Fm-3m) and grey As (space group R-3m).", "Magnetism: no moments survive from a start with parallel spins.", "Band gap (vdW-DF3-opt2): 0.08 eV, indirect, from a point near k = (0.38, 0, 0.36) to R. The least direct gap is 0.82 eV, at R. Here k is in the reciprocal axes of the conventional cell."]}, "run_times": {"this_calculation": ["VASP, vdW-DF3-opt2 single point, 3 runs (12 atoms): from 28 s (3×3×3 k-mesh, spin-polarised, light settings) to 49 s (128 k-points) on 16 vCPUs (AMD EPYC), summing to 2.0 min.", "The learned potential PET-OMat, finite-difference Hessian to precondition DFT's relaxation (12 atoms): 8 s on 4 vCPUs (AMD EPYC).", "VASP, vdW-DF3-opt2 relaxation (12 atoms, 54 k-points, 3 steps): 1.8 min on 16 vCPUs (AMD EPYC).", "VASP, vdW-DF3-opt2 single point with band energies (12 atoms, 5×5×5 k-mesh, bands at 128 k-points): 3.4 min on 16 vCPUs (AMD EPYC).", "Together these used 1.9 vCPU-hours."]}}